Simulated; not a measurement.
{"formula": "Pd2AgGa2", "space_group": "P4/mbm", "property": "optical response and colour of a metal", "method": {"name": "r²SCAN", "program": "dft", "known_error": "In our tests on 21 metals, its reflectance near 633 nm missed the measured one by 4 percentage points in the median, but by 19 to 28 in copper, TiN and AuAl₂, and in an earlier test by 38 in VN."}, "notes": ["The spectrum is that of independent particles, without local fields or spin–orbit coupling. The free electrons' damping isn't calculated, but taken as 0.1 eV. The transitions between bands are smeared by 0.1 eV, and their lifetimes, which would smooth peaks and dips, are left out.", "A reflectance is a flat surface's at normal incidence, and the colour is that of its mirror reflection in daylight. They and ε are means over polarisations. The film is free-standing and has that mean ε, and the sunlight is AM1.5G. The sphere is far smaller than the wavelength, and a value for a range is a mean over photon energy. The dip is the lowest clear local minimum from 390 to 750 nm, and its place is only rough.", "r²SCAN puts the filled d bands of Ag too high, so any transitions from them begin too low, in a true metal by some tenths of an eV.", "The lowest plasmon is taken as the first energy at which ε₁ rises through zero with an ε₂ under 2, or under 5 if that zero is sharp. The strongest peak of energy loss can lie far higher. Over 8 eV ε₁ often grazes zero, so the plasmon can be many eV wide, and another zero could have counted. Its energy hasn't been tested against measurement."], "structure": {"cell": {"a": 7.215, "c": 2.956}, "sites": [["Pd", "4g", 0.1521, 0.6521, 0], ["Ag", "2b", 0, 0, 0.5], ["Ga", "4h", 0.3563, 0.8563, 0.5]], "relaxed_in": "r²SCAN", "starting_structure": "a calculated one from the Alexandria database"}, "values": {"unscreened_plasma_energy_of_free_electrons_eV": 5.69, "least_unscreened_plasma_energy_over_polarisations_eV": 5.39, "polarisation_of_plasmon_and_onset": "along c", "lowest_plasmon_eV": 12.35, "interband_onset_eV": null, "reflectance_percent": {"450 nm": 51, "550 nm": 49, "633 nm": 48, "650 nm": 47}, "permittivity_at_633_nm": {"ε1": 0.42, "ε2": 16}, "dip_in_reflectance": {"wavelength_nm": 660, "reflectance_percent": 47}, "interband_ε2": {"0.5 eV": 26, "0.75 eV": 18, "1 eV": 21, "1.25 eV": 18, "1.5 eV": 15, "2 eV": 16, "3 eV": 12, "5 eV": 6.1}, "colour_CIELAB": {"L*": 76, "a*": -1, "b*": -2, "C*": 3}, "sunlight_absorbed_by_an_opaque_piece_percent": 40, "daylight_through_a_10_nm_film_percent": 27, "width_of_hyperbolic_range_eV": 0.0, "absorption_of_a_small_sphere_in_water_um2_per_um3": {"400 to 700 nm": 18, "700 to 1350 nm": 8.0}, "mean_interband_ε2_from_800_to_2500_nm": 19}, "ground_state": {"method": "r²SCAN", "program": "dft", "energy_above_hull_meV_per_atom": 50, "magnetic_order": "none"}, "notes_on_the_results": {"notes": ["The free electrons' plasma energy is 5.69 eV (5.4 across c and 6.2 along c). The plasmon is given for light polarised along c, where the crystal conducts best. That polarisation's ε₁ first rises through zero at 1.81 eV, but with an ε₂ of 6.7 that is too damped to count as a plasmon. The lowest zero that is sharp, or has little loss, is the plasmon at 12.35 eV.", "For light polarised along c, the ε₂ of the transitions between bands is already over 1 at 0.3 eV, the lowest energy that is looked at, so no onset is given. A clear window, in which it stays under 1 just above the plasmon, is looked for only where the plasmon lies under 5 eV.", "At 633 nm, by axis, ε is −0.46 + 19i across c and 2.2 + 8.8i along c. Depending on the polarisation, it reflects 54% across c and 36% along c, a contrast of 18 points.", "Between 0.5 and 5 eV, a small sphere of it in water absorbs with its most prominent peak at 1.70 eV, where its cross-section for each volume is 16 μm² per μm³ and ε is −3.0 + 6.1i for the polarisation that absorbs most. By 5 eV that cross-section has risen further, to 61. The sphere's plasmon needs ε₁ near −3.5 and a small ε₂.", "From 2.94 eV to 4.95 eV, ε₁ is negative for one polarisation and positive for another, and that is the widest of several such stretches. But to count as hyperbolic it has to be larger in size than ε₂ in both, and no such range is 0.05 eV wide. Within that stretch it comes nearest at 3.84 eV, where ε is −2.7 + 6.9i across c and 2.8 + 7.4i along c."]}, "run_times": {"this_property": ["r²SCAN single point with independent-particle optics (10 atoms, 400 k-points, 200-point k-mesh for the optics, 150 bands, k·p interpolation between the k-points): 75 s on 4 vCPUs (AMD EPYC)."]}}